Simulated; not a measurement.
{"formula": "ZrIr2", "space_group": "Fd-3m", "property": "surface energy and work function", "of": {"face": "(1 1 0)", "termination": "half a plane of Ir, with ZrIr at 1.30 Å beneath it as cut"}, "method": {"name": "r²SCAN on a slab", "program": "dft", "known_error": "In our r²SCAN tests, work functions were 0.2 eV too low on average and up to 0.7 (37 faces of 16 crystals), and five elements' mean surface energies within 21% of measurement; compounds' are untested."}, "notes": ["The surface stress is rough: in our test on one face of a metal, it went from 0.8 to 1.9 N/m with the mesh and the thickness.", "The cut leaves half of one plane on each side, and a face that ends in a whole plane can have very different values.", "The cut breaks 36.3 Zr–Ir (3.06 Å), 15.6 Ir–Ir (2.61 Å) and 5.2 Zr–Zr (3.20 Å) bonds per nm², for the two new faces together.", "The slab is bare and stoichiometric. A learned potential (PET-OMat) chose its cut and starting positions, from which r²SCAN relaxed it, with its middle held. A reconstruction may have been missed, and no other thickness was tried.", "The values leave out spin–orbit coupling.", "The remaining notes are on the crystal's structure and ground state.", "A real form can lie above another if it is made at high pressure or temperature. DFT can also misrank two forms, as r²SCAN puts rutile above anatase, and hcp Co above bcc."], "caution": "Some of these results are doubtful; see the notes after them.", "structure": {"origin_choice": 2, "cell": {"a": 7.385}, "sites": [["Zr", "8a", 0.125, 0.125, 0.125], ["Ir", "16d", 0.5, 0.5, 0.5]], "relaxed_in": "r²SCAN", "starting_structure": "a measured one from the Crystallography Open Database", "slab": {"atoms": 30, "thickness_A": 13.1, "surface_cell": {"a": 5.22, "b": 7.39, "gamma": 90.0}}}, "values": {"surface_energy_J_per_m2": null, "work_function_eV": 4.55, "tensile_surface_stress_averaged_over_directions_N_per_m": 1.9, "outer_atoms_move_out_from_slab_middle_A": {"Ir": -0.27}}, "ground_state": {"method": "r²SCAN", "program": "dft", "energy_above_hull_meV_per_atom": 117, "magnetic_order": "none"}, "notes_on_the_results": {"notes": ["Relaxed in a learned potential, the crystal would itself distort in this face's cell. That may have lowered the surface energy by up to 0.26 J/m², so it isn't given as a value. The slab's free planes may have distorted too, so its other values are less sure.", "Another cut of this face gives 2.16 J/m², as the mean of its two sides.", "Another cut of this face, which the learned potential puts about as low or lower, wasn't calculated to the end or failed a check.", "The remaining notes are on the crystal's structure and ground state.", "The crystal lies 117 meV per atom above another structure of this formula, one from Alexandria in space group I4_1/amd."]}, "run_times": {"this_property": ["The learned potential PET-OMat, first guess at the structure, which DFT may not use (6 atoms): 13 s on 4 vCPUs (AMD EPYC).", "The learned potential PET-OMat, screening and relaxations of candidate slabs, 3 runs (at most 112 atoms): from 77 s (1 face) to 2.7 min (7 faces) on 16 vCPUs, summing to 6.5 min.", "r²SCAN relaxation in a fixed cell, 6 runs (cell with vacuum): from 55 s (30 atoms, 35 k-points, 6 steps) to 4.5 min (84 atoms, 16 k-points, 7 steps) on 16 vCPUs (AMD EPYC), summing to 14 min.", "r²SCAN single point, 7 runs: from 37 s (6 atoms, 2,145 k-points) to 3.2 min (84 atoms, 30 k-points, cell with vacuum) on 16 vCPUs (AMD EPYC), summing to 11 min.", "r²SCAN single point (6 atoms, 1,980 k-points): 65 s on 4 vCPUs (AMD EPYC).", "r²SCAN single point, 3 runs: from 88 s (6 atoms, 2,200 k-points) to 5.5 min (12 atoms, 1,100 k-points) on 4 vCPUs (Intel Xeon 6975P-C), summing to 9.3 min.", "r²SCAN single point (60 atoms, 44 k-points, cell with vacuum): 6 s on one H100 GPU.", "r²SCAN single point (12 atoms, 1,170 k-points): 2.0 min on 16 vCPUs (Intel Xeon).", "r²SCAN relaxation in a fixed cell (60 atoms, 21 k-points, cell with vacuum, 7 steps): 7 s on one H100 GPU.", "Together these used 9.7 vCPU-hours and 12 s of an H100.", "These runs were for 7 cuts of its faces together."]}}